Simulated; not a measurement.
{"property": "core-level binding energies and their shifts (XPS)", "surface": "bare monoclinic HfO₂(001)", "species": "O3 (ozone), after a reaction on the surface. It is split into O2 (bonded to the surface's Hf) and O (bonded to the surface's Hf and O). Within the adsorbate 1 O–O bond opened. Within the slab 1 Hf–O bond opened.", "structure_from": "r²SCAN+rVV10 in our DFT code relaxed it, after a search with a learned potential. That search was for the whole adsorbate and met this product on the way, so other products may lie lower, and the barrier to it wasn't calculated. In that functional it lies at -1.97 eV from the clean slab and the free adsorbate.", "series": ["Core levels of the products of the adsorption of oxidants on bare monoclinic HfO₂(001), changing the oxidant", "Core levels of the products of the adsorption of O3 on bare HfO₂, changing its form and face", "Core levels of the products of the adsorption of O3 on monoclinic HfO₂(001), changing how the surface is ended"], "slab": "The slab was cut from the bulk crystal, with 4 trilayers, of which the lowest is held. Its back is bare and relaxed. Here its cell has 67 O and 32 Hf in all, on 1.06 nm², which makes 0.95 of the added species per nm². The clean face is metastable, as a rearranged form of a slab of 96 atoms lies about 0.4 eV lower in r²SCAN+rVV10.", "definition": "A binding energy is the energy that takes one electron out of that atom's core shell, with the other electrons relaxed and the nuclei held, as in the main line of an X-ray photoelectron spectrum (XPS). It counts from the clean face's vacuum level, with the substrate's own lines held where they are on the clean face, as spectra are aligned in practice. A measured spectrum counts from the sample's Fermi level, and so lies several eV lower, so it's the distances between the lines here, the substrate's included, that compare with one. A shift is this line less the other, so that a positive one is a higher binding energy. Its initial-state part is the change in the depth of the shell's Kohn–Sham level without a hole, and its final-state part is the rest, which is negative where the hole is better screened. Satellites, multiplets and vibrations are left out.", "method": "Plane-wave PAW DFT in VASP 6.6.1, in r²SCAN, HSE06 and PBEsol, all on that one structure, with a cutoff of 450 eV, real-space projectors, Gaussian smearing of 0.05 eV, the Γ point, and the Coulomb kernel cut off across the vacuum. The PAW files are O and Hf_sv_GW. Each energy is the difference of two self-consistent total energies, with and without the hole (ΔSCF). The hole is spherical and has no spin, and the rest of the core is frozen. The runs have no spin. The electron leaves the slab. Our own classical correction turns the thin slab, with a hole in every cell, into a thick solid with one hole. It treats the hole as a charge in a layered dielectric (after Komsa and Pasquarello, Phys. Rev. Lett. 110, 095505, 2013), whose permittivity is the slab's own answer to a field in r²SCAN. With a hole the bands' fillings are held, with few or no empty bands, so VASP's warnings of too few bands and of their order are expected. The energy is minimised until a step gains under 3 meV, or for at most 16 steps (twice, if those still gain over 30), in PBEsol from the ground state's orbitals, and then in each other functional from the last one's. That aims at the state which grows out of the ground state, though where the hole pulls an empty level down, electrons can drift into it. Charges are Bader's, from critic2, and count the hole's own. They're only a rough guide to a shift, since a hole makes its atom's basin swell, and the border between two atoms of one element moves easily. So a species' gain of Bader electrons overstates what the hole draws from the slab, most of all where its atom is bonded to the surface. A bond here is a distance within about 0.4 Å of the sum of two covalent radii.", "scale": "The calculation gives only differences, so each functional is made to match one measured line of each element, which no shift depends on: O 1s at 539.9 eV in H2O gas (as given by Ozaki et al., 2016); Hf 4f7/2 at 14.2 eV from the Fermi level in hafnium (as given by the X-Ray Data Booklet), with HSE06 made to match r²SCAN on HfCl4 gas instead. ", "known_errors": "Our lab check was on OH, water and small molecules on oxides, half of them on TiO₂. r²SCAN missed 14 measured shifts between two lines of one element in one sample by 0.30 eV on average, or 11% of their mean size (HSE06 by 0.31 eV and PBEsol by 0.29 eV), and by 1.1 at most, and had the right sign in 14 of the 14 of 0.2 eV or more. It missed 4 distances between lines of unlike elements by 0.34 eV on average, or 0.16% (HSE06 by 0.26 eV and PBEsol by 0.53 eV), and by 0.5 at most. That met our own marks. It had no case like this one, with such a species on this sort of substrate, so these values' errors may be larger. A transition metal's own line in a compound is less sure: r²SCAN missed 6 measured shifts of Ti, Cr, Fe and Co between gases by 0.45 eV on average, or 18% (HSE06 by 0.30 eV). The scale of Hf is set in a metallic crystal, and carries over to other materials less well. On such scales r²SCAN's binding energies of gases were off from measurements by -0.1 to +0.1 eV for Sn, -1.2 to -0.3 eV for Ti, -1.1 to -0.3 eV for Cr, +0.3 to +0.4 eV for Fe and +0.2 to +0.9 eV for Co (at most 0.3%), and no other element was tested. A distance between such a line and another element's has that error too, and shifts between like compounds should be surer. On the molecules by which we chose the PAW files, r²SCAN's shifts differed on average from those of all-electron PySCF, whose whole core relaxes, by 0.03 eV for O (2%; 8 molecules; 0.05 eV in the final-state part alone) and 0.04 eV for Hf (2%; 3 molecules; 0.25 eV in the final-state part alone). In tests on a few insulators and semiconductors, a line moved by 0.03 eV on average and 0.16 at most with the holes twice as far apart, at the same coverage (21 holes, in PBEsol); by 0.03 eV on average and 0.10 at most with a thicker slab (9 holes, in PBEsol); by 0.01 eV on average and 0.08 at most with a finer k-mesh (15 holes, in PBEsol); by 0.03 eV on average and 0.13 at most with a cutoff of 600 eV and exact projectors (9 holes, in r²SCAN). Between our thin slabs of one compound, the distance of the substrate's own lines from each other varies by up to about 0.4 eV (0.7 in SrTiO₃). No shift of a surface species from a free molecule was checked against measurements, and such a one also has the error of the face's vacuum level. The lines are for this coverage, and include the field of the species in the other cells. In three PBEsol tests outside metals, a quarter of the coverage moved a line by 0.14 to 0.37 eV, or 14 to 27% of the species' change to the vacuum level. A line also depends on its structure: bonds 0.02 Å shorter moved one molecule's Hf 4f by 0.22 eV.", "substrate": {"about": "Its own lines are of a hole on one atom near the clean slab's middle, which is only 5 Å under its outermost atoms, moved by their initial-state shifts to the mean of that element's atoms there.", "binding_energy_eV": {"Hf 4f7/2": {"r²SCAN": 22.11, "HSE06": 22.1, "PBEsol": 21.76}, "O 1s": {"r²SCAN": 536.05, "HSE06": 536.04, "PBEsol": 536.18}}, "standard_deviation_of_those_atoms'_levels_in_r²SCAN_eV": {"Hf": 0.02, "O": 0.19}, "electronic_permittivity_in_the_slab's_middle_in_r²SCAN": 4.2, "change_of_the_vacuum_level_from_the_clean_face's_in_r²SCAN_eV": 0.32}, "lines": [{"line": "O 1s", "atom": "O1", "which_is": "O in O2, bonded to O, and to 2 Hf of the surface", "atoms_like_it_with_itself": 1, "bond_lengths_ang": {"O": [1.4], "surface Hf": [2.19, 2.3]}, "height_over_the_clean_face's_outermost_heavy_atom_ang": 0.3, "doubt": "Its energy was slow to settle, probably as electrons drifted into a level that the hole pulls down. So every functional's value may include some or all of that transfer, and a measured line may be split, or lie higher. ", "binding_energy_eV": {"r²SCAN": 538.32, "HSE06": 538.34, "PBEsol": 538.46}, "shifts": [{"from": "the substrate's own line", "eV": {"r²SCAN": 2.27, "HSE06": 2.3, "PBEsol": 2.28}, "initial-state_part_in_r²SCAN_eV": 2.43, "final-state_part_in_r²SCAN_eV": -0.16}, {"from": "free O3's O bonded to O", "eV": {"r²SCAN": -3.43, "HSE06": -3.41, "PBEsol": -3.31}, "initial-state_part_in_r²SCAN_eV": -0.31, "final-state_part_in_r²SCAN_eV": -3.12}], "in_r²SCAN": {"bader_charge_without_and_with_the_hole_e": [-0.53, -0.31], "species'_gain_of_bader_electrons_with_the_hole": 0.56, "correction_for_the_hole's_images_already_included_eV": 2.89}}, {"line": "O 1s", "atom": "O2", "which_is": "O in O2, bonded to O, and to 2 Hf of the surface", "atoms_like_it_with_itself": 1, "bond_lengths_ang": {"O": [1.4], "surface Hf": [2.23, 2.67]}, "height_over_the_clean_face's_outermost_heavy_atom_ang": -0.4, "binding_energy_eV": {"r²SCAN": null, "HSE06": null, "PBEsol": null}}, {"line": "O 1s", "atom": "O3", "which_is": "O, bonded to O and Hf of the surface", "atoms_like_it_with_itself": 1, "bond_lengths_ang": {"surface O": [1.32], "surface Hf": [2.22]}, "height_over_the_clean_face's_outermost_heavy_atom_ang": 0.8, "binding_energy_eV": {"r²SCAN": null, "HSE06": null, "PBEsol": null}}, {"line": "Hf 4f7/2", "atom": "Hf4", "which_is": "surface Hf bonded to 5 O, and to 2 O of the species", "atoms_like_it_with_itself": 2, "bond_lengths_ang": {"O": [2.02, 2.02, 2.11, 2.14, 2.22], "species O": [2.3, 2.67]}, "height_over_the_clean_face's_outermost_heavy_atom_ang": -0.9, "binding_energy_eV": {"r²SCAN": 22.18, "HSE06": 22.17, "PBEsol": 21.83}, "shifts": [{"from": "the substrate's own line", "eV": {"r²SCAN": 0.06, "HSE06": 0.07, "PBEsol": 0.08}, "initial-state_part_in_r²SCAN_eV": -0.06, "final-state_part_in_r²SCAN_eV": 0.12}], "in_r²SCAN": {"bader_charge_without_and_with_the_hole_e": [2.64, 2.77], "range_of_the_like_atoms'_initial-state_shifts_from_this_one_eV": [0.0, 0.08], "correction_for_the_hole's_images_already_included_eV": 2.82}}, {"line": "O 1s", "atom": "O5", "which_is": "surface O bonded to Hf, and to O of the species", "atoms_like_it_with_itself": 1, "bond_lengths_ang": {"Hf": [2.16], "species O": [1.32]}, "height_over_the_clean_face's_outermost_heavy_atom_ang": 0.7, "doubt": "Its energy was slow to settle, probably as electrons drifted into a level that the hole pulls down. So every functional's value may include some or all of that transfer, and a measured line may be split, or lie higher. ", "binding_energy_eV": {"r²SCAN": 538.34, "HSE06": 538.53, "PBEsol": 538.46}, "shifts": [{"from": "the substrate's own line", "eV": {"r²SCAN": 2.3, "HSE06": 2.49, "PBEsol": 2.28}, "initial-state_part_in_r²SCAN_eV": 2.89, "final-state_part_in_r²SCAN_eV": -0.59}], "in_r²SCAN": {"bader_charge_without_and_with_the_hole_e": [-0.35, -0.23], "correction_for_the_hole's_images_already_included_eV": 2.84}}, {"line": "Hf 4f7/2", "atom": "Hf6", "which_is": "surface Hf bonded to 5 O, and to O of the species", "atoms_like_it_with_itself": 1, "bond_lengths_ang": {"O": [1.91, 1.98, 2.09, 2.16, 2.17], "species O": [2.22]}, "height_over_the_clean_face's_outermost_heavy_atom_ang": -0.8, "binding_energy_eV": {"r²SCAN": 22.0, "HSE06": 22.08, "PBEsol": 21.65}, "shifts": [{"from": "the substrate's own line", "eV": {"r²SCAN": -0.11, "HSE06": -0.03, "PBEsol": -0.11}, "initial-state_part_in_r²SCAN_eV": -0.28, "final-state_part_in_r²SCAN_eV": 0.17}], "in_r²SCAN": {"bader_charge_without_and_with_the_hole_e": [2.53, 2.66], "correction_for_the_hole's_images_already_included_eV": 2.84}}], "agreement_of_the_functionals": {"shifts_whose_sign_they_agree_on": 3, "shifts_whose_sign_they_disagree_on": 0, "other_shifts_within_0.1_eV_of_zero_in_one_or_more": 2, "their_mean_span": "0.09 eV, or 6% of the shifts' mean size"}, "clean_face's_top_atoms'_binding_energies_in_r²SCAN_eV": ["O bonded to 2 Hf, 0.3 Å deep: 535.15", "Hf bonded to 5 O, 0.9 Å deep: 22.14", "Hf bonded to 6 O, 1.1 Å deep: 21.97", "O bonded to 3 Hf, 1.7 Å deep: 536.33", "O bonded to 4 Hf, 2.0 Å deep: 536.36", "O bonded to 4 Hf, 2.6 Å deep: 536.13"], "structure": {"about": "In Å, with z along the outward normal. The atoms with lines are numbered, and the rest of the species and the slab's nearest atoms follow.", "cell_ang": [[10.179, 0.0, 0.0], [0.0, 10.368, 0.0], [0.0, 0.0, 21.0]], "atoms": ["O1 0.00 0.00 0.00", "O2 -1.11 0.50 -0.69", "O3 -2.47 1.03 0.45", "Hf4 1.34 1.44 -1.19", "O5 -3.50 0.21 0.41", "Hf6 -3.89 1.65 -1.15", "O -5.02 2.89 -0.25", "O -2.45 2.77 -1.92", "O 2.64 2.77 -1.97", "O 0.26 2.92 -0.34", "O -4.42 0.00 -2.33", "O 3.01 0.24 -0.68", "O 0.82 -0.15 -2.52", "O -4.84 2.52 -2.90", "Hf -0.52 -1.48 -1.53", "O 0.31 2.39 -2.91", "O -1.60 -0.39 -3.25", "O 0.37 -2.84 -0.37", "O -4.91 -2.46 -0.33", "Hf -6.08 4.05 -1.48", "O -2.33 -2.32 -1.83", "Hf -3.26 3.57 -3.79", "Hf 1.79 3.55 -3.78", "Hf -5.99 -1.14 -1.46", "Hf -5.52 0.99 -4.17", "Hf -0.42 0.94 -4.17", "Hf -0.98 4.06 -1.41"]}, "run_times": ["the ground state of a slab in VASP, in PBEsol and then r²SCAN and then HSE06, with its answer to a field (99 atoms): 2,524 s on 16 vCPUs (AMD EPYC).", "a core hole of a slab in VASP, in PBEsol and then r²SCAN and then HSE06, 6 runs (99 atoms): 1,237 to 2,136 s each on 16 vCPUs (AMD EPYC, Intel Xeon)."]}